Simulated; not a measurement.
{"formula": "Ag3RhF6", "space_group": "C2/m", "property": "surface energy and band edges", "of": {"face": "(1 1 -1)", "termination": "Ag, with F at 0.30 Å beneath it as cut"}, "method": {"name": "r²SCAN on a slab", "program": "dft"}, "notes": ["The cut isn't flat, but goes round some atoms.", "The cut breaks 24.2 Ag–F (2.42 to 2.49 Å) bonds per nm², for the two new faces together.", "The slab is bare and stoichiometric. A learned potential (PET-OMat) chose its cut and starting positions, from which r²SCAN relaxed it.", "The remaining notes are on the crystal's structure and ground state.", "r²SCAN puts Cu's and Ag's filled d levels too high, so such a compound's gap is typically 1 to 2 eV too narrow, and can close."], "caution": "Some of these results are doubtful; see the notes after them.", "structure": {"cell": {"a": 9.746, "b": 5.559, "c": 6.318, "beta": 126.3}, "sites": [["Ag", "2a", 0, 0, 0], ["Ag", "4i", 0.3005, 0, 0.8139], ["Rh", "2d", 0, 0.5, 0.5], ["F", "4i", 0.2717, 0, 0.4261], ["F", "8j", 0.0796, 0.2585, 0.7804]], "relaxed_in": "r²SCAN", "starting_structure": "a calculated one from the Alexandria database", "slab": {"atoms": 30, "thickness_A": 12.5, "surface_cell": {"a": 5.61, "b": 5.91, "gamma": 86.2}}}, "values": {"surface_energy_J_per_m2": null, "ionisation_energy_eV": null, "electron_affinity_eV": null}, "ground_state": {"method": "r²SCAN", "program": "dft", "energy_above_hull_meV_per_atom": 0, "magnetic_order": "none"}, "notes_on_the_results": {"notes": ["More than 3.5 Å below the face, neighbouring atoms move 1.3 Å against each other as the slab relaxes, so it may no longer be a piece of this crystal. So its figures are unreliable, and none is given as a value."], "on_the_method": {"known_error": "None applies, since it gives no value."}}, "run_times": {"this_property": ["The learned potential PET-OMat, first guess at the structure, which DFT may not use (10 atoms): 9 s on 4 vCPUs (AMD EPYC).", "The learned potential PET-OMat, screening and relaxations of candidate slabs, 3 runs (at most 128 atoms): from 83 s (1 face) to 7.2 min (14 faces) on 16 vCPUs, summing to 11 min.", "r²SCAN relaxation in a fixed cell, 6 runs (cell with vacuum): from 15 s (30 atoms, 9 k-points, 5 steps) to 49 s (50 atoms, 9 k-points, 10 steps) on 16 vCPUs (AMD EPYC), summing to 3.1 min.", "r²SCAN single point, 5 runs (cell with vacuum): from 13 s (30 atoms, 16 k-points) to 36 s (60 atoms, 12 k-points) on 16 vCPUs (AMD EPYC), summing to 2.0 min.", "r²SCAN single point, 5 runs: from 9 s (10 atoms, 112 k-points) to 33 s (30 atoms, 16 k-points, cell with vacuum) on 4 vCPUs (AMD EPYC), summing to 83 s.", "r²SCAN single point with band energies, 2 runs (50 atoms, 16 k-points, cell with vacuum): 58 s (bands at 38 k-points) and 75 s (bands at 22 k-points) on 16 vCPUs (AMD EPYC).", "r²SCAN single point with band energies, 2 runs (10 atoms, bands at 1 k-point): 7 s (60 k-points) and 9 s (5×5×5 k-mesh) on 4 vCPUs (AMD EPYC).", "HSE06 single point with band energies (10 atoms, 5×5×5 k-mesh, bands at 1 k-point): 16 s on 16 vCPUs (AMD EPYC).", "HSE06 single point (30 atoms, 6 k-points, cell with vacuum): 33 s on 16 vCPUs (AMD EPYC).", "Together these used 5.1 vCPU-hours.", "These runs were for 4 cuts of its faces together."]}}